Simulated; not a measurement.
{"material": "amorphous C₆₁Si₃₉ at 2.719 g/cm³", "family": "covalent amorphous films", "design": {"base": "Si", "second": "C", "second_percent": 61, "third": null, "third_percent": 0, "fourth": null, "fourth_percent": 0, "packing": 101}, "nominal_atomic_percent": {"C": 61.0, "Si": 39.0}, "method": "One cell of this glass, which learned potentials quenched from the melt and DFT then relaxed. One cell's values scatter about the glass's. Springs hindered gas molecules from forming while it was hot, and where there is Si they also hinder any O from bonding to C or H. The density is an input. So fast a quench leaves far more dangling bonds than a real film has, and the composition may really crystallise or unmix. VASP then calculated the cells in r²SCAN+rVV10 at one k-point, without spin. A cell counts as relaxed if no force is over 0.15 eV/Å. A learned potential proposes how the ions follow a strain or a field, and directions in which it slides are pinned. That can leave one cell's modulus a fifth too high. The moduli are Voigt's averages, an upper bound. Neighbours are counted within 0.4 Å of the sum of their covalent radii but not across four-membered rings, and their means are over the atoms other than hydrogen. The mean bond length averages each kind of bond's median, and leaves out bonds to hydrogen. The formation energy is from the elements' crystals and molecules, whose runs had their own cutoff and k-meshes, with no correction. The electrons' responses are plain r²SCAN's. The spectrum is of independent electrons on a finer mesh, with the empty bands raised by HSE06's shift. The index is at 633 nm, from ε∞ in a finite field, with that spectrum's dispersion. A defect's absorption can pull a cell's index below √ε∞.", "check_against_measurements": {"summary": "Against measurements on deposited films, at their measured densities, this method's mean error, and its root-mean-square error in a change, were: Young's modulus 15% high and 31% (9 cases, and 4 with no value); index 31% high and 76% (10 cases, and 7 with no value); dielectric constant κ 4% low and 23% (13 cases, and 1 with no value). Over amorphous materials of all sorts, they were 1% high and 2% for 50 bond lengths, and 1% high and 13% for 53 coordination numbers. The index did no better than predicting no change. No formation energy or thermal conductivity was compared.", "properties": {"Young's modulus": {"bar": "missed, with an error in a change of 31%, against a bar of 22% and 143% for predicting no change", "least_change_taken_as_resolved": "37%"}, "dielectric constant κ": {"bar": "missed, with an error in a change of 23%, against a bar of 15% and 40% for predicting no change", "least_change_taken_as_resolved": "27%"}, "mean bond length": {"bar": "missed, with an error in a change of 2.7% among films, against a bar of 2% and 22% for predicting no change", "least_change_taken_as_resolved": "4%"}, "mean coordination number": {"bar": "missed, with an error in a change of 13% (15% among films), against a bar of 10% and 69% for predicting no change", "least_change_taken_as_resolved": "17%"}}, "failed": {"refractive index": "an error in a change of 76%, against a bar of 3.5% and 18% for predicting no change"}}, "atoms_in_the_cell": {"C": 61, "Si": 39}, "density_g_per_cm3": 2.719, "youngs_modulus_gpa": 292.395, "mean_coordination": 3.82, "mean_bond_length_angstrom": 1.847, "formation_energy_ev_per_atom": 0.363, "pressure_gpa": -9.405, "bulk_modulus_gpa": 145.441, "shear_modulus_gpa": 125.499, "failures": [], "structure_from_the_learned_potential": {"cubic_cell_side_angstrom": 10.374, "positions_angstrom": {"C": [[1.651, 2.998, 4.843], [2.501, 3.988, 7.129], [0.638, 6.16, 1.049], [4.088, 1.302, 4.583], [1.835, 6.677, 6.683], [2.443, 0.211, 2.365], [8.69, 8.798, 3.073], [4.994, 2.301, 2.019], [9.785, 1.386, 5.614], [9.964, 3.36, 8.514], [7.182, 6.536, 7.739], [0.479, 5.438, 2.405], [3.754, 0.71, 9.799], [4.825, 2.07, 5.5], [0.863, 7.64, 1.356], [2.36, 3.202, 3.423], [9.607, 2.892, 3.148], [3.151, 2.608, 7.515], [9.677, 0.007, 8.297], [7.108, 1.037, 7.934], [1.945, 9.707, 5.133], [2.175, 3.768, 10.085], [5.998, 7.175, 7.964], [6.423, 10.046, 8.595], [9.925, 7.195, 8.16], [5.398, 9.395, 3.536], [0.956, 6.361, 7.999], [7.678, 5.372, 8.538], [1.912, 6.676, 0.505], [2.046, 1.418, 7.493], [5.147, 6.761, 9.045], [4.635, 5.297, 5.676], [5.503, 3.108, 9.416], [6.763, 0.61, 0.975], [9.692, 5.624, 0.555], [4.515, 2.369, 6.813], [5.083, 5.307, 1.026], [3.602, 4.607, 4.919], [5.146, 8.888, 2.304], [7.185, 3.521, 6.439], [7.33, 1.008, 4.034], [6.642, 4.071, 3.675], [3.522, 4.158, 3.614], [0.004, 8.728, 0.533], [7.527, 7.396, 0.266], [0.956, 3.031, 0.579], [1.953, 8.908, 8.436], [0.799, 1.481, 0.179], [2.269, 4.165, 5.618], [9.643, 4.962, 5.719], [8.592, 6.087, 5.196], [5.057, 8.648, 1.037], [3.818, 6.23, 8.87], [9.85, 10.038, 3.015], [1.103, 7.732, 2.827], [7.732, 3.581, 0.714], [9.266, 5.569, 2.126], [4.137, 9.346, 6.74], [0.846, 6.473, 3.514], [7.62, 9.046, 6.111], [8.16, 0.071, 0.639]], "Si": [[6.295, 2.351, 0.584], [1.286, 9.525, 3.405], [3.303, 5.351, 0.223], [0.152, 8.85, 8.916], [8.731, 6.518, 9.6], [3.864, 9.96, 5.0], [6.468, 4.63, 9.958], [1.37, 1.177, 5.734], [8.478, 7.343, 6.657], [5.08, 4.127, 2.574], [2.213, 7.204, 9.141], [8.691, 4.199, 7.34], [7.263, 9.461, 4.28], [5.924, 8.907, 7.248], [1.195, 4.426, 8.398], [9.565, 3.791, 10.338], [8.098, 0.144, 9.214], [3.677, 2.635, 9.349], [6.05, 0.865, 2.688], [3.41, 1.681, 2.948], [8.192, 4.033, 2.502], [9.166, 1.191, 3.819], [9.999, 0.18, 1.14], [8.586, 0.346, 6.762], [8.458, 8.617, 1.136], [10.084, 3.221, 4.946], [6.603, 2.539, 4.911], [1.06, 5.709, 5.327], [3.088, 10.334, 8.159], [3.514, 5.61, 7.122], [2.379, 0.588, 0.661], [5.775, 7.017, 0.414], [6.106, 2.587, 7.706], [5.415, 10.166, 10.231], [6.554, 5.04, 5.318], [0.402, 1.566, 8.631], [0.856, 3.551, 2.368], [9.183, 6.934, 3.502], [2.324, 8.496, 6.587]]}}, "structure_relaxed_by_dft": {"cubic_cell_side_angstrom": 10.374, "positions_angstrom": {"C": [[1.668, 2.969, 4.831], [2.511, 3.972, 7.111], [0.626, 6.147, 1.057], [4.435, 1.153, 4.326], [1.839, 6.686, 6.688], [2.445, 0.19, 2.331], [8.687, 8.795, 3.098], [4.945, 2.41, 1.906], [9.784, 1.369, 5.62], [9.96, 3.357, 8.501], [7.159, 6.511, 7.726], [0.487, 5.44, 2.407], [3.753, 0.723, 9.798], [4.917, 2.007, 5.42], [0.867, 7.638, 1.345], [2.37, 3.174, 3.418], [9.604, 2.875, 3.133], [3.147, 2.576, 7.473], [9.659, 0.016, 8.319], [7.085, 1.065, 7.967], [2.001, 9.732, 5.135], [2.168, 3.79, 10.055], [5.994, 7.182, 7.953], [6.424, 10.056, 8.653], [9.902, 7.214, 8.156], [5.361, 9.027, 3.713], [0.948, 6.356, 8.009], [7.665, 5.365, 8.553], [1.91, 6.692, 0.536], [2.018, 1.411, 7.498], [5.112, 6.82, 9.041], [4.612, 5.322, 5.645], [5.494, 3.135, 9.369], [6.727, 0.65, 1.067], [9.687, 5.618, 0.545], [4.487, 2.347, 6.69], [5.102, 5.357, 1.012], [3.599, 4.63, 4.894], [5.163, 8.808, 2.411], [7.179, 3.568, 6.434], [7.34, 0.991, 4.051], [6.641, 4.072, 3.668], [3.52, 4.185, 3.577], [10.361, 8.729, 0.538], [7.519, 7.414, 0.269], [0.947, 3.036, 0.567], [1.95, 8.905, 8.46], [0.784, 1.486, 0.161], [2.276, 4.158, 5.6], [9.641, 4.964, 5.714], [8.624, 6.119, 5.182], [5.082, 8.667, 1.102], [3.816, 6.234, 8.859], [9.855, 9.993, 3.046], [1.121, 7.719, 2.835], [7.73, 3.582, 0.701], [9.257, 5.564, 2.133], [4.153, 9.377, 6.76], [0.881, 6.465, 3.505], [7.612, 9.049, 6.142], [8.132, 0.089, 0.703]], "Si": [[6.263, 2.368, 0.565], [1.311, 9.539, 3.408], [3.309, 5.364, 0.251], [0.132, 8.854, 8.931], [8.71, 6.529, 9.598], [3.953, 9.872, 4.951], [6.484, 4.623, 9.956], [1.356, 1.155, 5.745], [8.476, 7.35, 6.667], [5.072, 4.162, 2.553], [2.197, 7.201, 9.145], [8.697, 4.21, 7.338], [7.235, 9.432, 4.304], [5.947, 8.937, 7.285], [1.201, 4.411, 8.391], [9.557, 3.788, 10.332], [8.082, 0.192, 9.261], [3.673, 2.654, 9.318], [5.923, 1.051, 2.798], [3.405, 1.679, 2.898], [8.186, 4.01, 2.503], [9.168, 1.164, 3.818], [9.997, 0.191, 1.171], [8.561, 0.329, 6.779], [8.437, 8.632, 1.158], [10.087, 3.202, 4.933], [6.675, 2.541, 4.932], [1.056, 5.695, 5.348], [3.073, 10.345, 8.171], [3.499, 5.61, 7.107], [2.352, 0.583, 0.625], [5.769, 7.065, 0.435], [6.074, 2.605, 7.664], [5.403, 10.191, 10.295], [6.538, 5.07, 5.295], [0.386, 1.56, 8.629], [0.859, 3.538, 2.362], [9.142, 6.939, 3.487], [2.358, 8.505, 6.603]]}}, "run_times": ["melt and quenches on learned NEPs in LAMMPS, and an anneal on PET-MAD-S 1.6, 6 runs (100 atoms): 2,882 to 3,192 s each on 4 vCPUs (Intel Xeon).", "r²SCAN+rVV10 relaxation in VASP, 6 runs (100 atoms): 489 to 1,065 s each on 16 vCPUs (AMD EPYC, Intel Xeon).", "r²SCAN response to a field in VASP, 2 runs (100 atoms): 924 to 2,407 s each on 16 vCPUs (AMD EPYC).", "r²SCAN+rVV10 force constants in VASP, 2 runs (100 atoms): 596 to 604 s each on 16 vCPUs (AMD EPYC).", "r²SCAN+rVV10 elastic constants in VASP, 6 runs (100 atoms): 677 to 862 s each on 16 vCPUs (AMD EPYC).", "HSE06 levels in VASP, 4 runs (100 atoms): 81 to 105 s each on 16 vCPUs (AMD EPYC).", "r²SCAN optical spectrum in VASP, 4 runs (100 atoms): 297 to 447 s each on 16 vCPUs (AMD EPYC, Intel Xeon).", "r²SCAN response to a field in VASP, with no result, 2 runs: 43 to 81 s each on 16 vCPUs (AMD EPYC, Intel Xeon)."]}